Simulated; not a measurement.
{"material": "amorphous Zn₀.₆Ti₀.₄O₁.₄ on 4H-SiC", "family": "amorphous insulators on GaN and silicon carbide", "design": {"channel": "4H-SiC", "host": "Zn", "guest": "Ti", "share": 0.4, "nitrogen": 0}, "what": "one periodic stack of amorphous Zn₀.₆Ti₀.₄O₁.₄ and 4H-SiC(0001), with two interfaces", "formula": "Ti18Zn27C120H24O75Si120", "method": "Quenched from the melt with the learned potential PET-MAD, and partly relaxed in r²SCAN with the channel's inner planes held. The barriers use this stack's line-up, HSE06 edges for the channel, and dielectric-dependent PBE0 edges for the vibrating glass. The channel is two mirrored halves, whose backs are capped with hydrogen and face each other across a gap.", "check_against_measurements": {"summary": "Barriers for holes were compared with 18 photoemission values from three groups, mostly of simple oxides on GaN. A change of insulator within one group's values was 0.63 eV off, against 1.03 eV for predicting no change, but among the metal oxides alone it was hardly better than predicting no change. Barriers for electrons failed the same check (1.6 eV off, no better than no change), and oxynitrides, the interface's own dipole and the other properties are unchecked.", "properties": {"barrier for holes": {"bar": "missed, with an error in a change of 0.63 eV, where 0.5 was allowed and predicting no change gives 1.03", "least_change_taken_as_resolved": "0.65 eV"}}, "failed": {"barrier for electrons": "an error in a change of 1.63 eV, against a bar of 0.50 and 1.60 for predicting no change"}}, "known_limit": "Against 12 measured cases on GaN and SiC, ten of this method's conduction edges were within about 0.8 eV, as often high as low. MgO's was about 3 eV too low, and that of an oxide of Al and Ti 1.5 eV too high. So a change in the barrier for electrons between insulators was no better than predicting none.", "caveats": ["By our own rule, a cell is partly crystallised if its cations' strongest Bragg peak is over half a perfect crystal's. Glassy ones have 0.15 to 0.4 of it, and some lie between.", "The hybrid's gaps of these glasses can miss those of real films by about 2 eV either way. Silica's is 9.9 eV against a measured 8.9 (Afanas'ev and Stesmans, 2000), and MgO's barriers on GaN are 2.3 eV for holes and 0.1 for electrons, against a measured 1.2 and 2.8 (Supardan and colleagues, 2019)."], "quench_ps": 13.8, "partly_crystallised": false, "strongest_bragg_peak_of_the_cations": 0.238, "barriers_ev": {"electrons": -0.19, "holes": 1.855}, "r2scan_gap_at_one_k_point_ev": 1.724, "largest_force_left_ev_angstrom": 0.311, "structure_from_learned_potential": {"lattice_angstrom": [[9.228, 5.328, 0.0], [-9.228, 5.328, 0.0], [0.0, 0.0, 45.114]], "sites_fractional": [["Si", 0.9993, 0.5024, 0.6071], ["Si", 0.168, 0.8394, 0.6065], ["Si", 0.9975, 0.9988, 0.6092], ["Si", 0.1674, 0.3344, 0.6082], ["Si", 0.3308, 0.6673, 0.608], ["Si", 0.3336, 0.1689, 0.607], ["Si", 0.5025, 0.5046, 0.6075], ["Si", 0.6658, 0.8359, 0.6079], ["Si", 0.4993, 0.0031, 0.6068], ["Si", 0.6638, 0.3331, 0.6062], ["Si", 0.8323, 0.6679, 0.6069], ["Si", 0.8322, 0.1701, 0.608], ["C", 0.1654, 0.6693, 0.5937], ["C", 0.3344, 0.0036, 0.5928], ["C", 0.1656, 0.167, 0.5943], ["C", 0.3323, 0.5017, 0.5938], ["C", 0.4982, 0.8348, 0.5941], ["C", 0.4988, 0.3347, 0.5931], ["C", 0.6679, 0.671, 0.5931], ["C", 0.8328, 0.0034, 0.5943], ["C", 0.666, 0.1672, 0.593], ["C", 0.8323, 0.5005, 0.5934], ["C", 0.9997, 0.8344, 0.5933], ["C", 0.0005, 0.3353, 0.5942], ["Si", 0.1663, 0.6669, 0.5518], ["Si", 0.3336, 0.0008, 0.5513], ["Si", 0.1663, 0.1666, 0.5522], ["Si", 0.333, 0.5002, 0.552], ["Si", 0.4998, 0.8334, 0.552], ["Si", 0.4995, 0.3334, 0.5516], ["Si", 0.6669, 0.6676, 0.5517], ["Si", 0.8333, 0.0006, 0.5523], ["Si", 0.6666, 0.1663, 0.5514], ["Si", 0.8332, 0.5002, 0.5516], ["Si", 0.9998, 0.8336, 0.5518], ["Si", 0.0002, 0.3334, 0.552], ["C", 0.1667, 0.5, 0.5378], ["C", 0.3333, 0.8333, 0.5378], ["C", 0.1667, 1.0, 0.5378], ["C", 0.3333, 0.3333, 0.5378], ["C", 0.5, 0.6667, 0.5378], ["C", 0.5, 0.1667, 0.5378], ["C", 0.6667, 0.5, 0.5378], ["C", 0.8333, 0.8333, 0.5378], ["C", 0.6667, 1.0, 0.5378], ["C", 0.8333, 0.3333, 0.5378], ["C", 0.0, 0.6667, 0.5378], ["C", 0.0, 0.1667, 0.5378], ["Si", 0.1667, 0.5, 0.4958], ["Si", 0.3333, 0.8333, 0.4958], ["Si", 0.1667, 1.0, 0.4958], ["Si", 0.3333, 0.3333, 0.4958], ["Si", 0.5, 0.6667, 0.4958], ["Si", 0.5, 0.1667, 0.4958], ["Si", 0.6667, 0.5, 0.4958], ["Si", 0.8333, 0.8333, 0.4958], ["Si", 0.6667, 1.0, 0.4958], ["Si", 0.8333, 0.3333, 0.4958], ["Si", 0.0, 0.6667, 0.4958], ["Si", 0.0, 0.1667, 0.4958], ["C", 0.1667, 0.6667, 0.4818], ["C", 0.3333, 0.0, 0.4818], ["C", 0.1667, 0.1667, 0.4818], ["C", 0.3333, 0.5, 0.4818], ["C", 0.5, 0.8333, 0.4818], ["C", 0.5, 0.3333, 0.4818], ["C", 0.6667, 0.6667, 0.4818], ["C", 0.8333, 0.0, 0.4818], ["C", 0.6667, 0.1667, 0.4818], ["C", 0.8333, 0.5, 0.4818], ["C", 0.0, 0.8333, 0.4818], ["C", 0.0, 0.3333, 0.4818], ["Si", 0.1667, 0.6667, 0.44], ["Si", 0.3333, 0.0, 0.44], ["Si", 0.1667, 0.1667, 0.44], ["Si", 0.3333, 0.5, 0.44], ["Si", 0.5, 0.8333, 0.44], ["Si", 0.5, 0.3333, 0.44], ["Si", 0.6667, 0.6667, 0.44], ["Si", 0.8333, 0.0, 0.44], ["Si", 0.6667, 0.1667, 0.44], ["Si", 0.8333, 0.5, 0.44], ["Si", 0.0, 0.8333, 0.44], ["Si", 0.0, 0.3333, 0.44], ["C", 1.0, 0.5, 0.4262], ["C", 0.1667, 0.8333, 0.4262], ["C", 0.0, 0.0, 0.4262], ["C", 0.1667, 0.3333, 0.4262], ["C", 0.3333, 0.6667, 0.4262], ["C", 0.3333, 0.1667, 0.4262], ["C", 0.5, 0.5, 0.4262], ["C", 0.6667, 0.8333, 0.4262], ["C", 0.5, 1.0, 0.4262], ["C", 0.6667, 0.3333, 0.4262], ["C", 0.8333, 0.6667, 0.4262], ["C", 0.8333, 0.1667, 0.4262], ["Si", 1.0, 0.5, 0.3842], ["Si", 0.1667, 0.8333, 0.3842], ["Si", 0.0, 0.0, 0.3842], ["Si", 0.1667, 0.3333, 0.3842], ["Si", 0.3333, 0.6667, 0.3842], ["Si", 0.3333, 0.1667, 0.3842], ["Si", 0.5, 0.5, 0.3842], ["Si", 0.6667, 0.8333, 0.3842], ["Si", 0.5, 1.0, 0.3842], ["Si", 0.6667, 0.3333, 0.3842], ["Si", 0.8333, 0.6667, 0.3842], ["Si", 0.8333, 0.1667, 0.3842], ["C", 0.1667, 0.6667, 0.3702], ["C", 0.3333, 0.0, 0.3702], ["C", 0.1667, 0.1667, 0.3702], ["C", 0.3333, 0.5, 0.3702], ["C", 0.5, 0.8333, 0.3702], ["C", 0.5, 0.3333, 0.3702], ["C", 0.6667, 0.6667, 0.3702], ["C", 0.8333, 0.0, 0.3702], ["C", 0.6667, 0.1667, 0.3702], ["C", 0.8333, 0.5, 0.3702], ["C", 0.0, 0.8333, 0.3702], ["C", 0.0, 0.3333, 0.3702], ["H", 0.1667, 0.6667, 0.3465], ["H", 0.3333, 0.0, 0.3465], ["H", 0.1667, 0.1667, 0.3465], ["H", 0.3333, 0.5, 0.3465], ["H", 0.5, 0.8333, 0.3465], ["H", 0.5, 0.3333, 0.3465], ["H", 0.6667, 0.6667, 0.3465], ["H", 0.8333, 0.0, 0.3465], ["H", 0.6667, 0.1667, 0.3465], ["H", 0.8333, 0.5, 0.3465], ["H", 0.0, 0.8333, 0.3465], ["H", 0.0, 0.3333, 0.3465], ["Si", 0.0054, 0.5051, 0.9998], ["Si", 0.1678, 0.8387, 0.9992], ["Si", 0.998, 0.0002, 0.9994], ["Si", 0.172, 0.3376, 0.9997], ["Si", 0.3394, 0.6716, 0.9996], ["Si", 0.3331, 0.1716, 0.0001], ["Si", 0.5026, 0.5063, 0.0001], ["Si", 0.6688, 0.8359, 0.0015], ["Si", 0.4999, 0.0067, 0.9996], ["Si", 0.6686, 0.3344, 0.9997], ["Si", 0.8355, 0.6691, 0.0005], ["Si", 0.8332, 0.1677, 0.9999], ["C", 0.1708, 0.6711, 0.0132], ["C", 0.334, 0.0051, 0.0137], ["C", 0.1658, 0.1683, 0.0135], ["C", 0.3356, 0.5036, 0.0142], ["C", 0.5022, 0.8391, 0.0138], ["C", 0.5019, 0.3374, 0.0133], ["C", 0.6687, 0.6693, 0.0144], ["C", 0.8344, 0.0028, 0.0142], ["C", 0.6681, 0.169, 0.0142], ["C", 0.8362, 0.5015, 0.0136], ["C", 0.0008, 0.836, 0.0141], ["C", 0.0024, 0.3356, 0.0128], ["Si", 0.1674, 0.6675, 0.0554], ["Si", 0.3334, 0.0009, 0.0556], ["Si", 0.1663, 0.1667, 0.0556], ["Si", 0.3336, 0.5005, 0.0559], ["Si", 0.5002, 0.8345, 0.0557], ["Si", 0.5003, 0.334, 0.0555], ["Si", 0.6669, 0.6669, 0.0561], ["Si", 0.8336, 0.0005, 0.0559], ["Si", 0.6668, 0.1669, 0.0558], ["Si", 0.8339, 0.5001, 0.0556], ["Si", 0.0003, 0.8339, 0.0557], ["Si", 0.0004, 0.3337, 0.0554], ["C", 0.1667, 0.5, 0.0696], ["C", 0.3333, 0.8333, 0.0696], ["C", 0.1667, 1.0, 0.0696], ["C", 0.3333, 0.3333, 0.0696], ["C", 0.5, 0.6667, 0.0696], ["C", 0.5, 0.1667, 0.0696], ["C", 0.6667, 0.5, 0.0696], ["C", 0.8333, 0.8333, 0.0696], ["C", 0.6667, 1.0, 0.0696], ["C", 0.8333, 0.3333, 0.0696], ["C", 0.0, 0.6667, 0.0696], ["C", 0.0, 0.1667, 0.0696], ["Si", 0.1667, 0.5, 0.1116], ["Si", 0.3333, 0.8333, 0.1116], ["Si", 0.1667, 1.0, 0.1116], ["Si", 0.3333, 0.3333, 0.1116], ["Si", 0.5, 0.6667, 0.1116], ["Si", 0.5, 0.1667, 0.1116], ["Si", 0.6667, 0.5, 0.1116], ["Si", 0.8333, 0.8333, 0.1116], ["Si", 0.6667, 1.0, 0.1116], ["Si", 0.8333, 0.3333, 0.1116], ["Si", 0.0, 0.6667, 0.1116], ["Si", 0.0, 0.1667, 0.1116], ["C", 0.1667, 0.6667, 0.1256], ["C", 0.3333, 0.0, 0.1256], ["C", 0.1667, 0.1667, 0.1256], ["C", 0.3333, 0.5, 0.1256], ["C", 0.5, 0.8333, 0.1256], ["C", 0.5, 0.3333, 0.1256], ["C", 0.6667, 0.6667, 0.1256], ["C", 0.8333, 0.0, 0.1256], ["C", 0.6667, 0.1667, 0.1256], ["C", 0.8333, 0.5, 0.1256], ["C", 0.0, 0.8333, 0.1256], ["C", 0.0, 0.3333, 0.1256], ["Si", 0.1667, 0.6667, 0.1674], ["Si", 0.3333, 0.0, 0.1674], ["Si", 0.1667, 0.1667, 0.1674], ["Si", 0.3333, 0.5, 0.1674], ["Si", 0.5, 0.8333, 0.1674], ["Si", 0.5, 0.3333, 0.1674], ["Si", 0.6667, 0.6667, 0.1674], ["Si", 0.8333, 0.0, 0.1674], ["Si", 0.6667, 0.1667, 0.1674], ["Si", 0.8333, 0.5, 0.1674], ["Si", 0.0, 0.8333, 0.1674], ["Si", 0.0, 0.3333, 0.1674], ["C", 1.0, 0.5, 0.1813], ["C", 0.1667, 0.8333, 0.1813], ["C", 0.0, 0.0, 0.1813], ["C", 0.1667, 0.3333, 0.1813], ["C", 0.3333, 0.6667, 0.1813], ["C", 0.3333, 0.1667, 0.1813], ["C", 0.5, 0.5, 0.1813], ["C", 0.6667, 0.8333, 0.1813], ["C", 0.5, 1.0, 0.1813], ["C", 0.6667, 0.3333, 0.1813], ["C", 0.8333, 0.6667, 0.1813], ["C", 0.8333, 0.1667, 0.1813], ["Si", 1.0, 0.5, 0.2232], ["Si", 0.1667, 0.8333, 0.2232], ["Si", 0.0, 0.0, 0.2232], ["Si", 0.1667, 0.3333, 0.2232], ["Si", 0.3333, 0.6667, 0.2232], ["Si", 0.3333, 0.1667, 0.2232], ["Si", 0.5, 0.5, 0.2232], ["Si", 0.6667, 0.8333, 0.2232], ["Si", 0.5, 1.0, 0.2232], ["Si", 0.6667, 0.3333, 0.2232], ["Si", 0.8333, 0.6667, 0.2232], ["Si", 0.8333, 0.1667, 0.2232], ["C", 0.1667, 0.6667, 0.2372], ["C", 0.3333, 0.0, 0.2372], ["C", 0.1667, 0.1667, 0.2372], ["C", 0.3333, 0.5, 0.2372], ["C", 0.5, 0.8333, 0.2372], ["C", 0.5, 0.3333, 0.2372], ["C", 0.6667, 0.6667, 0.2372], ["C", 0.8333, 0.0, 0.2372], ["C", 0.6667, 0.1667, 0.2372], ["C", 0.8333, 0.5, 0.2372], ["C", 0.0, 0.8333, 0.2372], ["C", 0.0, 0.3333, 0.2372], ["H", 0.1667, 0.6667, 0.2609], ["H", 0.3333, 0.0, 0.2609], ["H", 0.1667, 0.1667, 0.2609], ["H", 0.3333, 0.5, 0.2609], ["H", 0.5, 0.8333, 0.2609], ["H", 0.5, 0.3333, 0.2609], ["H", 0.6667, 0.6667, 0.2609], ["H", 0.8333, 0.0, 0.2609], ["H", 0.6667, 0.1667, 0.2609], ["H", 0.8333, 0.5, 0.2609], ["H", 0.0, 0.8333, 0.2609], ["H", 0.0, 0.3333, 0.2609], ["O", 0.2169, 0.2287, 0.9093], ["O", 0.5104, 0.7684, 0.7079], ["O", 0.0424, 0.9707, 0.8074], ["Zn", 0.8249, 0.8239, 0.664], ["Ti", 0.1937, 0.8921, 0.8913], ["Zn", 0.4311, 0.0397, 0.7973], ["O", 0.7278, 0.7513, 0.7051], ["O", 0.8056, 0.7247, 0.85], ["Zn", 0.1649, 0.6931, 0.7926], ["O", 0.0007, 0.5056, 0.6442], ["O", 0.7841, 0.7627, 0.7898], ["O", 0.4366, 0.1504, 0.8319], ["Ti", 0.348, 0.7709, 0.7276], ["Ti", 0.7951, 0.1578, 0.7753], ["O", 0.4745, 0.5969, 0.8167], ["O", 0.3539, 0.6789, 0.9632], ["O", 0.5005, 0.0139, 0.644], ["Zn", 0.1604, 0.0561, 0.9384], ["Zn", 0.4041, 0.7606, 0.8826], ["O", 0.9018, 0.0604, 0.8634], ["O", 0.9777, 0.6679, 0.8023], ["O", 0.1695, 0.8438, 0.9635], ["O", 0.9879, 0.3296, 0.9037], ["O", 0.8416, 0.5294, 0.9039], ["Ti", 0.3114, 0.0131, 0.6704], ["O", 0.4308, 0.1698, 0.7628], ["O", 0.6965, 0.721, 0.9106], ["Ti", 0.8916, 0.3933, 0.7275], ["Ti", 0.2787, 0.4858, 0.8262], ["Ti", 0.5163, 0.5892, 0.721], ["O", 0.5066, 0.5043, 0.6426], ["O", 0.9874, 0.983, 0.6443], ["O", 0.2962, 0.6221, 0.8518], ["Zn", 0.0067, 0.328, 0.9445], ["O", 0.182, 0.3427, 0.963], ["O", 0.8317, 0.1645, 0.9631], ["Zn", 0.494, 0.8243, 0.665], ["Zn", 0.1555, 0.6797, 0.6655], ["Ti", 0.5188, 0.1281, 0.7336], ["O", 0.5837, 0.5312, 0.7517], ["O", 0.6704, 0.3307, 0.9634], ["O", 0.6659, 0.0374, 0.6926], ["Zn", 0.7567, 0.8539, 0.8733], ["Zn", 0.6593, 0.0042, 0.9453], ["Ti", 0.8983, 0.9364, 0.7782], ["O", 0.1375, 0.2361, 0.7374], ["O", 0.3883, 0.5423, 0.9138], ["O", 0.3331, 0.163, 0.6442], ["O", 0.711, 0.2232, 0.743], ["Zn", 0.8257, 0.5106, 0.6652], ["O", 0.9964, 0.9083, 0.744], ["O", 0.9135, 0.0395, 0.6986], ["O", 0.0469, 0.8944, 0.9108], ["Zn", 0.3919, 0.2441, 0.8813], ["Zn", 0.8762, 0.8142, 0.9367], ["O", 0.8769, 0.5529, 0.7428], ["O", 0.5968, 0.8823, 0.8551], ["Zn", 0.832, 0.4979, 0.9449], ["O", 0.8273, 0.1896, 0.6448], ["O", 0.1299, 0.8533, 0.8528], ["O", 0.1711, 0.5124, 0.7958], ["O", 0.168, 0.7357, 0.7455], ["Zn", 0.6657, 0.5282, 0.8966], ["Zn", 0.2047, 0.7047, 0.9439], ["O", 0.6688, 0.8343, 0.965], ["Ti", 0.0116, 0.7362, 0.7292], ["Zn", 0.7668, 0.5777, 0.775], ["Zn", 0.0478, 0.1311, 0.8295], ["Ti", 0.1872, 0.4106, 0.7615], ["O", 0.5645, 0.4075, 0.8607], ["O", 0.2351, 0.7543, 0.9029], ["O", 0.8987, 0.0998, 0.7992], ["O", 0.4848, 0.1407, 0.693], ["O", 0.3231, 0.6748, 0.6443], ["Zn", 0.4691, 0.7808, 0.8225], ["Zn", 0.0672, 0.2305, 0.8843], ["O", 0.0134, 0.5085, 0.9626], ["Zn", 0.4911, 0.1804, 0.94], ["O", 0.3102, 0.8307, 0.6921], ["O", 0.5021, 0.3575, 0.9187], ["O", 0.1669, 0.3317, 0.6449], ["Ti", 0.725, 0.9235, 0.713], ["O", 0.9888, 0.9928, 0.9632], ["O", 0.7752, 0.3472, 0.6922], ["O", 0.0012, 0.6882, 0.6923], ["O", 0.9621, 0.3313, 0.7611], ["O", 0.504, 0.0231, 0.9632], ["O", 0.8321, 0.6615, 0.9645], ["O", 0.6401, 0.4287, 0.803], ["O", 0.665, 0.3254, 0.6424], ["Ti", 0.6659, 0.1787, 0.6692], ["O", 0.3594, 0.84, 0.7999], ["O", 0.0414, 0.428, 0.7049], ["O", 0.8293, 0.6631, 0.6432], ["O", 0.1887, 0.8594, 0.643], ["O", 0.4959, 0.5207, 0.9638], ["Ti", 0.0743, 0.0737, 0.718], ["O", 0.7471, 0.2692, 0.8554], ["Zn", 0.4587, 0.3591, 0.7757], ["Ti", 0.6123, 0.2979, 0.834], ["Ti", 0.531, 0.698, 0.9352], ["Zn", 0.3487, 0.357, 0.6632], ["O", 0.5393, 0.8523, 0.9166], ["Ti", 0.3513, 0.3793, 0.9341], ["Zn", 0.8731, 0.3921, 0.8858], ["O", 0.3579, 0.0664, 0.901], ["O", 0.4187, 0.4339, 0.701], ["O", 0.3283, 0.5783, 0.7413], ["O", 0.6662, 0.1474, 0.8019], ["O", 0.1896, 0.3083, 0.8469], ["O", 0.3311, 0.1837, 0.9634], ["Ti", 0.977, 0.7946, 0.8283], ["Zn", 0.7383, 0.0866, 0.8483], ["O", 0.2822, 0.3575, 0.7862], ["Zn", 0.6301, 0.5809, 0.8309], ["Zn", 0.0133, 0.3387, 0.6663], ["O", 0.6615, 0.8373, 0.6442], ["O", 0.1972, 0.0292, 0.6974], ["O", 0.4663, 0.9451, 0.744], ["O", 0.7658, 0.9826, 0.7527]]}, "structure_after_r2scan": {"lattice_angstrom": [[9.228, 5.328, 0.0], [-9.228, 5.328, 0.0], [0.0, 0.0, 45.114]], "sites_fractional": [["Si", 0.9984, 0.4985, 0.6073], ["Si", 0.1671, 0.8356, 0.6065], ["Si", 0.0016, 0.0017, 0.6081], ["Si", 0.1675, 0.3331, 0.6075], ["Si", 0.3304, 0.6648, 0.6077], ["Si", 0.3334, 0.167, 0.606], ["Si", 0.5018, 0.5023, 0.6078], ["Si", 0.6656, 0.832, 0.6072], ["Si", 0.4979, 0.9996, 0.6064], ["Si", 0.6637, 0.3294, 0.6077], ["Si", 0.832, 0.6648, 0.6076], ["Si", 0.8307, 0.1645, 0.6076], ["C", 0.1643, 0.6661, 0.5938], ["C", 0.3329, 0.0005, 0.5927], ["C", 0.1673, 0.1674, 0.5934], ["C", 0.3327, 0.5001, 0.5936], ["C", 0.4981, 0.8322, 0.5939], ["C", 0.5, 0.3332, 0.5936], ["C", 0.6677, 0.6674, 0.5932], ["C", 0.8329, 0.0001, 0.5939], ["C", 0.6653, 0.1645, 0.5933], ["C", 0.8315, 0.4976, 0.594], ["C", 0.9994, 0.8328, 0.5938], ["C", 0.999, 0.3318, 0.5942], ["Si", 0.1659, 0.6663, 0.5517], ["Si", 0.3332, 0.0002, 0.5511], ["Si", 0.1668, 0.1669, 0.5516], ["Si", 0.3333, 0.5, 0.5519], ["Si", 0.4998, 0.833, 0.5518], ["Si", 0.5, 0.3334, 0.5518], ["Si", 0.6669, 0.6668, 0.5517], ["Si", 0.8332, 0.0, 0.552], ["Si", 0.6665, 0.1661, 0.5515], ["Si", 0.8328, 0.4996, 0.5519], ["Si", 0.9996, 0.8331, 0.5519], ["Si", 0.9998, 0.3329, 0.5519], ["C", 0.1667, 0.5, 0.5378], ["C", 0.3333, 0.8333, 0.5378], ["C", 0.1667, 1.0, 0.5378], ["C", 0.3333, 0.3333, 0.5378], ["C", 0.5, 0.6667, 0.5378], ["C", 0.5, 0.1667, 0.5378], ["C", 0.6667, 0.5, 0.5378], ["C", 0.8333, 0.8333, 0.5378], ["C", 0.6667, 1.0, 0.5378], ["C", 0.8333, 0.3333, 0.5378], ["C", 0.0, 0.6667, 0.5378], ["C", 0.0, 0.1667, 0.5378], ["Si", 0.1667, 0.5, 0.4958], ["Si", 0.3333, 0.8333, 0.4958], ["Si", 0.1667, 1.0, 0.4958], ["Si", 0.3333, 0.3333, 0.4958], ["Si", 0.5, 0.6667, 0.4958], ["Si", 0.5, 0.1667, 0.4958], ["Si", 0.6667, 0.5, 0.4958], ["Si", 0.8333, 0.8333, 0.4958], ["Si", 0.6667, 1.0, 0.4958], ["Si", 0.8333, 0.3333, 0.4958], ["Si", 0.0, 0.6667, 0.4958], ["Si", 0.0, 0.1667, 0.4958], ["C", 0.1667, 0.6667, 0.4818], ["C", 0.3333, 0.0, 0.4818], ["C", 0.1667, 0.1667, 0.4818], ["C", 0.3333, 0.5, 0.4818], ["C", 0.5, 0.8333, 0.4818], ["C", 0.5, 0.3333, 0.4818], ["C", 0.6667, 0.6667, 0.4818], ["C", 0.8333, 0.0, 0.4818], ["C", 0.6667, 0.1667, 0.4818], ["C", 0.8333, 0.5, 0.4818], ["C", 0.0, 0.8333, 0.4818], ["C", 0.0, 0.3333, 0.4818], ["Si", 0.1667, 0.6667, 0.44], ["Si", 0.3333, 0.0, 0.44], ["Si", 0.1667, 0.1667, 0.44], ["Si", 0.3333, 0.5, 0.44], ["Si", 0.5, 0.8333, 0.44], ["Si", 0.5, 0.3333, 0.44], ["Si", 0.6667, 0.6667, 0.44], ["Si", 0.8333, 0.0, 0.44], ["Si", 0.6667, 0.1667, 0.44], ["Si", 0.8333, 0.5, 0.44], ["Si", 0.0, 0.8333, 0.44], ["Si", 0.0, 0.3333, 0.44], ["C", 1.0, 0.5, 0.4262], ["C", 0.1667, 0.8333, 0.4262], ["C", 0.0, 0.0, 0.4262], ["C", 0.1667, 0.3333, 0.4262], ["C", 0.3333, 0.6667, 0.4262], ["C", 0.3333, 0.1667, 0.4262], ["C", 0.5, 0.5, 0.4262], ["C", 0.6667, 0.8333, 0.4262], ["C", 0.5, 1.0, 0.4262], ["C", 0.6667, 0.3333, 0.4262], ["C", 0.8333, 0.6667, 0.4262], ["C", 0.8333, 0.1667, 0.4262], ["Si", 1.0, 0.5, 0.3842], ["Si", 0.1667, 0.8333, 0.3842], ["Si", 0.0, 0.0, 0.3842], ["Si", 0.1667, 0.3333, 0.3842], ["Si", 0.3333, 0.6667, 0.3842], ["Si", 0.3333, 0.1667, 0.3842], ["Si", 0.5, 0.5, 0.3842], ["Si", 0.6667, 0.8333, 0.3842], ["Si", 0.5, 1.0, 0.3842], ["Si", 0.6667, 0.3333, 0.3842], ["Si", 0.8333, 0.6667, 0.3842], ["Si", 0.8333, 0.1667, 0.3842], ["C", 0.1667, 0.6667, 0.3702], ["C", 0.3333, 0.0, 0.3702], ["C", 0.1667, 0.1667, 0.3702], ["C", 0.3333, 0.5, 0.3702], ["C", 0.5, 0.8333, 0.3702], ["C", 0.5, 0.3333, 0.3702], ["C", 0.6667, 0.6667, 0.3702], ["C", 0.8333, 0.0, 0.3702], ["C", 0.6667, 0.1667, 0.3702], ["C", 0.8333, 0.5, 0.3702], ["C", 0.0, 0.8333, 0.3702], ["C", 0.0, 0.3333, 0.3702], ["H", 0.1667, 0.6667, 0.3465], ["H", 0.3333, 0.0, 0.3465], ["H", 0.1667, 0.1667, 0.3465], ["H", 0.3333, 0.5, 0.3465], ["H", 0.5, 0.8333, 0.3465], ["H", 0.5, 0.3333, 0.3465], ["H", 0.6667, 0.6667, 0.3465], ["H", 0.8333, 0.0, 0.3465], ["H", 0.6667, 0.1667, 0.3465], ["H", 0.8333, 0.5, 0.3465], ["H", 0.0, 0.8333, 0.3465], ["H", 0.0, 0.3333, 0.3465], ["Si", 0.0038, 0.501, 0.9997], ["Si", 0.167, 0.836, 0.9994], ["Si", 0.996, 0.997, 0.9994], ["Si", 0.1691, 0.334, 0.0003], ["Si", 0.3382, 0.6679, 0.9999], ["Si", 0.3306, 0.1675, 0.0008], ["Si", 0.4999, 0.5009, 0.0003], ["Si", 0.6677, 0.8316, 0.0012], ["Si", 0.4993, 0.0045, 0.9997], ["Si", 0.6692, 0.3338, 0.0005], ["Si", 0.8347, 0.6656, 0.0005], ["Si", 0.8301, 0.1634, 0.9999], ["C", 0.1696, 0.6683, 0.013], ["C", 0.3329, 0.0018, 0.0138], ["C", 0.1638, 0.1654, 0.0138], ["C", 0.334, 0.5004, 0.0144], ["C", 0.5017, 0.8366, 0.0135], ["C", 0.5005, 0.3339, 0.0135], ["C", 0.6672, 0.6653, 0.0142], ["C", 0.8324, 0.9992, 0.0141], ["C", 0.6668, 0.1668, 0.0143], ["C", 0.8365, 0.4999, 0.0139], ["C", 0.0001, 0.8333, 0.014], ["C", 0.9998, 0.3321, 0.0129], ["Si", 0.1671, 0.6669, 0.0554], ["Si", 0.3332, 0.0003, 0.0557], ["Si", 0.1658, 0.166, 0.0557], ["Si", 0.3333, 0.5, 0.0559], ["Si", 0.5003, 0.8343, 0.0556], ["Si", 0.5, 0.3334, 0.0557], ["Si", 0.6667, 0.6662, 0.0559], ["Si", 0.8332, 0.9998, 0.0558], ["Si", 0.6666, 0.1664, 0.0559], ["Si", 0.8341, 0.4999, 0.0558], ["Si", 0.0001, 0.8334, 0.0557], ["Si", 0.9997, 0.3329, 0.0555], ["C", 0.1667, 0.5, 0.0696], ["C", 0.3333, 0.8333, 0.0696], ["C", 0.1667, 1.0, 0.0696], ["C", 0.3333, 0.3333, 0.0696], ["C", 0.5, 0.6667, 0.0696], ["C", 0.5, 0.1667, 0.0696], ["C", 0.6667, 0.5, 0.0696], ["C", 0.8333, 0.8333, 0.0696], ["C", 0.6667, 1.0, 0.0696], ["C", 0.8333, 0.3333, 0.0696], ["C", 0.0, 0.6667, 0.0696], ["C", 0.0, 0.1667, 0.0696], ["Si", 0.1667, 0.5, 0.1116], ["Si", 0.3333, 0.8333, 0.1116], ["Si", 0.1667, 1.0, 0.1116], ["Si", 0.3333, 0.3333, 0.1116], ["Si", 0.5, 0.6667, 0.1116], ["Si", 0.5, 0.1667, 0.1116], ["Si", 0.6667, 0.5, 0.1116], ["Si", 0.8333, 0.8333, 0.1116], ["Si", 0.6667, 1.0, 0.1116], ["Si", 0.8333, 0.3333, 0.1116], ["Si", 0.0, 0.6667, 0.1116], ["Si", 0.0, 0.1667, 0.1116], ["C", 0.1667, 0.6667, 0.1256], ["C", 0.3333, 0.0, 0.1256], ["C", 0.1667, 0.1667, 0.1256], ["C", 0.3333, 0.5, 0.1256], ["C", 0.5, 0.8333, 0.1256], ["C", 0.5, 0.3333, 0.1256], ["C", 0.6667, 0.6667, 0.1256], ["C", 0.8333, 0.0, 0.1256], ["C", 0.6667, 0.1667, 0.1256], ["C", 0.8333, 0.5, 0.1256], ["C", 0.0, 0.8333, 0.1256], ["C", 0.0, 0.3333, 0.1256], ["Si", 0.1667, 0.6667, 0.1674], ["Si", 0.3333, 0.0, 0.1674], ["Si", 0.1667, 0.1667, 0.1674], ["Si", 0.3333, 0.5, 0.1674], ["Si", 0.5, 0.8333, 0.1674], ["Si", 0.5, 0.3333, 0.1674], ["Si", 0.6667, 0.6667, 0.1674], ["Si", 0.8333, 0.0, 0.1674], ["Si", 0.6667, 0.1667, 0.1674], ["Si", 0.8333, 0.5, 0.1674], ["Si", 0.0, 0.8333, 0.1674], ["Si", 0.0, 0.3333, 0.1674], ["C", 1.0, 0.5, 0.1813], ["C", 0.1667, 0.8333, 0.1813], ["C", 0.0, 0.0, 0.1813], ["C", 0.1667, 0.3333, 0.1813], ["C", 0.3333, 0.6667, 0.1813], ["C", 0.3333, 0.1667, 0.1813], ["C", 0.5, 0.5, 0.1813], ["C", 0.6667, 0.8333, 0.1813], ["C", 0.5, 1.0, 0.1813], ["C", 0.6667, 0.3333, 0.1813], ["C", 0.8333, 0.6667, 0.1813], ["C", 0.8333, 0.1667, 0.1813], ["Si", 1.0, 0.5, 0.2232], ["Si", 0.1667, 0.8333, 0.2232], ["Si", 0.0, 0.0, 0.2232], ["Si", 0.1667, 0.3333, 0.2232], ["Si", 0.3333, 0.6667, 0.2232], ["Si", 0.3333, 0.1667, 0.2232], ["Si", 0.5, 0.5, 0.2232], ["Si", 0.6667, 0.8333, 0.2232], ["Si", 0.5, 1.0, 0.2232], ["Si", 0.6667, 0.3333, 0.2232], ["Si", 0.8333, 0.6667, 0.2232], ["Si", 0.8333, 0.1667, 0.2232], ["C", 0.1667, 0.6667, 0.2372], ["C", 0.3333, 0.0, 0.2372], ["C", 0.1667, 0.1667, 0.2372], ["C", 0.3333, 0.5, 0.2372], ["C", 0.5, 0.8333, 0.2372], ["C", 0.5, 0.3333, 0.2372], ["C", 0.6667, 0.6667, 0.2372], ["C", 0.8333, 0.0, 0.2372], ["C", 0.6667, 0.1667, 0.2372], ["C", 0.8333, 0.5, 0.2372], ["C", 0.0, 0.8333, 0.2372], ["C", 0.0, 0.3333, 0.2372], ["H", 0.1667, 0.6667, 0.2609], ["H", 0.3333, 0.0, 0.2609], ["H", 0.1667, 0.1667, 0.2609], ["H", 0.3333, 0.5, 0.2609], ["H", 0.5, 0.8333, 0.2609], ["H", 0.5, 0.3333, 0.2609], ["H", 0.6667, 0.6667, 0.2609], ["H", 0.8333, 0.0, 0.2609], ["H", 0.6667, 0.1667, 0.2609], ["H", 0.8333, 0.5, 0.2609], ["H", 0.0, 0.8333, 0.2609], ["H", 0.0, 0.3333, 0.2609], ["O", 0.1908, 0.2017, 0.9132], ["O", 0.4771, 0.6855, 0.7045], ["O", 0.0297, 0.9111, 0.808], ["Zn", 0.8412, 0.8375, 0.6594], ["Ti", 0.1658, 0.8529, 0.8898], ["Zn", 0.4264, 0.9739, 0.7975], ["O", 0.6792, 0.6717, 0.7253], ["O", 0.7837, 0.6706, 0.85], ["Zn", 0.1505, 0.6263, 0.7947], ["O", 0.9986, 0.4965, 0.6446], ["O", 0.7781, 0.7045, 0.7896], ["O", 0.4084, 0.1131, 0.822], ["Ti", 0.3298, 0.7044, 0.7268], ["Ti", 0.7879, 0.0968, 0.7763], ["O", 0.4532, 0.5332, 0.8156], ["O", 0.3517, 0.6719, 0.9635], ["O", 0.4925, 0.0073, 0.6435], ["Zn", 0.1563, 0.0168, 0.9403], ["Zn", 0.3835, 0.7147, 0.8837], ["O", 0.8814, 0.0129, 0.8621], ["O", 0.9671, 0.6074, 0.8024], ["O", 0.1709, 0.8422, 0.9633], ["O", 0.9558, 0.2802, 0.9038], ["O", 0.8136, 0.4817, 0.9028], ["Ti", 0.3153, 0.0138, 0.6678], ["O", 0.4223, 0.0838, 0.7605], ["O", 0.68, 0.6894, 0.9112], ["Ti", 0.8763, 0.3378, 0.7291], ["Ti", 0.2653, 0.4222, 0.8291], ["Ti", 0.4745, 0.5054, 0.7269], ["O", 0.5045, 0.5044, 0.6431], ["O", 0.0048, 0.0031, 0.6436], ["O", 0.2823, 0.5578, 0.8541], ["Zn", 0.0004, 0.3144, 0.9441], ["O", 0.1764, 0.3379, 0.9636], ["O", 0.8245, 0.1562, 0.9632], ["Zn", 0.4935, 0.794, 0.666], ["Zn", 0.1518, 0.6716, 0.6654], ["Ti", 0.5126, 0.048, 0.7311], ["O", 0.5299, 0.4233, 0.7558], ["O", 0.6755, 0.3352, 0.9643], ["O", 0.6386, 0.9865, 0.693], ["Zn", 0.7418, 0.8052, 0.873], ["Zn", 0.6529, 0.9911, 0.9449], ["Ti", 0.8955, 0.8801, 0.7778], ["O", 0.0916, 0.1589, 0.7376], ["O", 0.3745, 0.5219, 0.9146], ["O", 0.3332, 0.1605, 0.6435], ["O", 0.7011, 0.1578, 0.7437], ["Zn", 0.818, 0.4914, 0.6655], ["O", 0.9974, 0.8535, 0.7444], ["O", 0.8595, 0.9212, 0.6991], ["O", 0.0262, 0.8666, 0.9108], ["Zn", 0.3354, 0.2155, 0.8801], ["Zn", 0.8593, 0.807, 0.9377], ["O", 0.855, 0.4943, 0.7439], ["O", 0.5738, 0.8217, 0.8562], ["Zn", 0.8378, 0.4984, 0.944], ["O", 0.8235, 0.1719, 0.6449], ["O", 0.1012, 0.7901, 0.8524], ["O", 0.1543, 0.4426, 0.7992], ["O", 0.1546, 0.6674, 0.7475], ["Zn", 0.6425, 0.4922, 0.8974], ["Zn", 0.1992, 0.6937, 0.9446], ["O", 0.6669, 0.8243, 0.9645], ["Ti", 0.0002, 0.6756, 0.7324], ["Zn", 0.7243, 0.509, 0.7725], ["Zn", 0.0412, 0.0745, 0.8305], ["Ti", 0.1606, 0.336, 0.7648], ["O", 0.5279, 0.3602, 0.8614], ["O", 0.225, 0.7275, 0.9033], ["O", 0.912, 0.0561, 0.7973], ["O", 0.4762, 0.106, 0.6941], ["O", 0.3214, 0.6701, 0.6439], ["Zn", 0.4524, 0.7157, 0.8235], ["Zn", 0.0325, 0.1725, 0.8865], ["O", 0.0131, 0.5021, 0.9623], ["Zn", 0.5015, 0.1896, 0.944], ["O", 0.2965, 0.7899, 0.696], ["O", 0.4775, 0.3259, 0.9185], ["O", 0.1668, 0.3303, 0.6441], ["Ti", 0.6781, 0.835, 0.7186], ["O", 0.9861, 0.9868, 0.9633], ["O", 0.7639, 0.3036, 0.6935], ["O", 0.984, 0.6454, 0.6944], ["O", 0.9489, 0.2816, 0.763], ["O", 0.5033, 0.0211, 0.963], ["O", 0.834, 0.6564, 0.9645], ["O", 0.6414, 0.3778, 0.8062], ["O", 0.6669, 0.3172, 0.6439], ["Ti", 0.6603, 0.1418, 0.6701], ["O", 0.3436, 0.7752, 0.8014], ["O", 0.0269, 0.3794, 0.7064], ["O", 0.8329, 0.6615, 0.6442], ["O", 0.1877, 0.8508, 0.6434], ["O", 0.4891, 0.506, 0.9639], ["Ti", 0.0445, 0.0064, 0.7162], ["O", 0.6987, 0.201, 0.8576], ["Zn", 0.4198, 0.2502, 0.7802], ["Ti", 0.5755, 0.2484, 0.8372], ["Ti", 0.518, 0.6798, 0.9359], ["Zn", 0.3443, 0.3527, 0.6621], ["O", 0.5308, 0.8339, 0.9168], ["Ti", 0.3333, 0.3562, 0.9353], ["Zn", 0.8288, 0.3302, 0.8869], ["O", 0.3168, 0.0326, 0.8911], ["O", 0.3978, 0.3676, 0.7016], ["O", 0.3022, 0.503, 0.7444], ["O", 0.6538, 0.0591, 0.8039], ["O", 0.1884, 0.2425, 0.8514], ["O", 0.3248, 0.1731, 0.964], ["Ti", 0.9524, 0.7288, 0.8272], ["Zn", 0.708, 0.0282, 0.8473], ["O", 0.2489, 0.2703, 0.7884], ["Zn", 0.6149, 0.5286, 0.8298], ["Zn", 0.0093, 0.3273, 0.6652], ["O", 0.6646, 0.8318, 0.6436], ["O", 0.1878, 0.0049, 0.6954], ["O", 0.4746, 0.8655, 0.7437], ["O", 0.7585, 0.9262, 0.755]]}, "definitions": "The barrier for holes is the channel's valence edge less the insulator's, and that for electrons is the insulator's conduction edge less the channel's. By our own rule, the glass's valence edge passes over one filled level for every 20 anions, which in oxides usually puts it 0.2 to 0.7 eV under the highest, and with nitrogen can put it further. Its conduction edge passes over up to as many empty levels that are spread over fewer than ten atoms.", "run_times": ["r²SCAN and HSE06 on the channel's crystal (8 atoms): 8 s on 16 vCPUs (Intel Xeon).", "melt, quench and vibrations of the glass with PET-MAD, 6 runs (120 atoms): 2,623 to 2,769 s each on 4 vCPUs (AMD EPYC).", "r²SCAN relaxation of the glass in the DFT code, 6 runs (120 atoms): 228 to 1,535 s each on 16 vCPUs (AMD EPYC, Intel Xeon).", "levels of the glass in the DFT code, once with HSE06 and twice with dielectric-dependent PBE0, 6 runs (120 atoms): 412 to 1,030 s each on 16 vCPUs (AMD EPYC, Intel Xeon).", "melt and quench of the insulator on the channel with PET-MAD, 10 runs (288 atoms): 1,038 to 1,662 s each on 16 vCPUs (AMD EPYC).", "r²SCAN relaxation of the stack in the DFT code, 10 runs (384 atoms): 211 to 889 s each on 16 vCPUs (AMD EPYC, Intel Xeon)."]}